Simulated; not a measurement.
{"formula": "Pd9CuGa2", "space_group": "P4/mmm", "property": "plasma frequency and Fermi velocity", "method": {"name": "r²SCAN", "program": "The DFT code and BoltzTraP2 26.3.1", "known_error": "In our tests on 28 metals, its plasma frequencies missed the measured ones by 13% in the median and were mostly too high, most of all in the magnets Fe and FeSn, at 1.7 and 2.6 times the measured."}, "notes": ["BoltzTraP2 interpolated the bands from 5100 irreducible k-points. The sums over the Fermi surface are at 300 K, without spin–orbit coupling. The plasma frequency is Drude's, unscreened. All electrons are taken to have one mean free path λ, which isn't calculated. Correlations that make electrons heavier are left out."], "values": {"plasma_frequency_eV": 3.89, "rms_fermi_velocity_1e5_m_per_s": 2.94, "resistivity_times_mean_free_path_1e-16_ohm_m2": 11.0, "lowest_plasma_frequency_eV": 3.71, "highest_plasma_frequency_eV": 3.98, "resistivity_times_mean_free_path_along_best_axis_1e-16_ohm_m2": 10.8, "resistivity_times_mean_free_path_along_worst_axis_1e-16_ohm_m2": 11.5}, "structure": {"cell": {"a": 3.902, "c": 11.414}, "sites": [["Pd", "1a", 0, 0, 0], ["Pd", "2e", 0, 0.5, 0.5], ["Pd", "2g", 0, 0, 0.3321], ["Pd", "4i", 0, 0.5, 0.1654], ["Cu", "1c", 0.5, 0.5, 0], ["Ga", "2h", 0.5, 0.5, 0.3321]], "relaxed_in": "r²SCAN", "starting_structure": "a calculated one from the Alexandria database"}, "ground_state": {"method": "r²SCAN", "program": "dft", "energy_above_hull_meV_per_atom": 63, "magnetic_order": "none"}, "notes_on_the_results": {"notes": ["The plasma frequency is 3.98 eV in the ab plane and 3.71 along c, with a root mean square of 3.89. On their own k-mesh, these sums have 0.97 states per eV and atom at the Fermi level.", "The resistivity times λ is 10.8 × 10⁻¹⁶ Ω m² in the ab plane and 11.5 along c, with a harmonic mean of 11.0."]}, "run_times": {"this_property": ["r²SCAN single point with band energies (12 atoms, 256 k-points, bands at 56 k-points): 37 s on 4 vCPUs (Intel Xeon).", "r²SCAN single point with band energies, 18 runs (12 atoms, 256 k-points): from 9 s (bands at 300 k-points) to 59 s (bands at 320 k-points) on 16 vCPUs, summing to 7.0 min.", "BoltzTraP2, band interpolation and Boltzmann transport, 5 runs (12 atoms): from 5 s (10 bands, 56 irreducible k-points) to 28 s (11 bands, 1,944 irreducible k-points) on 4 vCPUs (Intel Xeon), summing to 54 s.", "BoltzTraP2, band interpolation and Boltzmann transport (12 atoms, 12 bands, 5,100 irreducible k-points): 2.0 min on 32 vCPUs (Intel Xeon).", "Together these used 3.1 vCPU-hours."]}}